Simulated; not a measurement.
{"material": "amorphous Be₀.₅Lu₀.₅O₁.₀₇N₀.₁₂ on GaN", "family": "amorphous insulators on GaN and silicon carbide", "design": {"channel": "GaN", "host": "Lu", "guest": "Be", "share": 0.5, "nitrogen": 0.1}, "what": "band alignment of amorphous Be₀.₅Lu₀.₅O₁.₀₇N₀.₁₂ on GaN(0001)", "method": "The line-up is the mean of 10 stacks in r²SCAN, and the insulator's edges are the median of 6 vibrating cells in dielectric-dependent PBE0. All were quenched with the learned potential PET-MAD. The channel's edges are HSE06's, with spin–orbit coupling. The code is our DFT code, but for the channel's lattice and spin–orbit shift and the permittivity, which are VASP's. The interfaces are abrupt, with no interlayer. A stack has a gap if r²SCAN gives it over 0.3 eV at its one k-point. The others are averaged in, and the barriers are unsound if they are the majority. The optical permittivity is from r²SCAN in VASP.", "check_against_measurements": {"summary": "Barriers for holes were compared with 18 photoemission values from three groups, mostly of simple oxides on GaN. A change of insulator within one group's values was 0.63 eV off, against 1.03 eV for predicting no change, but among the metal oxides alone it was hardly better than predicting no change. Barriers for electrons failed the same check (1.6 eV off, no better than no change), and oxynitrides, the interface's own dipole and the other properties are unchecked.", "properties": {"barrier for holes": {"bar": "missed, with an error in a change of 0.63 eV, where 0.5 was allowed and predicting no change gives 1.03", "least_change_taken_as_resolved": "0.65 eV"}}, "failed": {"barrier for electrons": "an error in a change of 1.63 eV, against a bar of 0.50 and 1.60 for predicting no change"}}, "known_limit": "Against 12 measured cases on GaN and SiC, ten of this method's conduction edges were within about 0.8 eV, as often high as low. MgO's was about 3 eV too low, and that of an oxide of Al and Ti 1.5 eV too high. So a change in the barrier for electrons between insulators was no better than predicting none.", "caveats": ["By our own rule, a cell is partly crystallised if its cations' strongest Bragg peak is over half a perfect crystal's. Glassy ones have 0.15 to 0.4 of it, and some lie between.", "The hybrid's gaps of these glasses can miss those of real films by about 2 eV either way. Silica's is 9.9 eV against a measured 8.9 (Afanas'ev and Stesmans, 2000), and MgO's barriers on GaN are 2.3 eV for holes and 0.1 for electrons, against a measured 1.2 and 2.8 (Supardan and colleagues, 2019)."], "percent_of_stacks_with_a_gap": 100.0, "channel_gap_ev": 3.154, "values": {"electron_barrier_ev": 1.82, "hole_barrier_ev": 0.407, "insulator_gap_ev": 5.381, "density_g_cm3": 7.385, "optical_permittivity": 3.603}, "standard_errors_of_sampling": {"electron_barrier_ev": 0.102, "hole_barrier_ev": 0.112, "insulator_gap_ev": 0.096, "density_g_cm3": 0.019, "optical_permittivity": 0.006}, "partly_crystallised_but_counted_with_the_rest": {"stacks": "0 of 10", "cells_of_the_glass": "0 of 6"}, "definitions": "The barrier for holes is the channel's valence edge less the insulator's, and that for electrons is the insulator's conduction edge less the channel's. By our own rule, the glass's valence edge passes over one filled level for every 20 anions, which in oxides usually puts it 0.2 to 0.7 eV under the highest, and with nitrogen can put it further. Its conduction edge passes over up to as many empty levels that are spread over fewer than ten atoms.", "run_times": ["r²SCAN and HSE06 on the channel's crystal in our DFT code (4 atoms): 11 s on 16 vCPUs (Intel Xeon).", "melt, quench and vibrations of the glass with PET-MAD, 6 runs (118 atoms): 2,245 to 2,839 s each on 4 vCPUs (AMD EPYC).", "r²SCAN relaxation of the glass in our DFT code, 6 runs (118 atoms): 145 to 430 s each on 16 vCPUs (AMD EPYC, Intel Xeon).", "levels of the glass in our DFT code, once with HSE06 and twice with dielectric-dependent PBE0, 6 runs (118 atoms): 361 to 1,123 s each on 16 vCPUs (AMD EPYC, Intel Xeon).", "melt and quench of the insulator on the channel with PET-MAD, 10 runs (299 atoms): 792 to 2,206 s each on 16 vCPUs (AMD EPYC, Intel Xeon).", "r²SCAN relaxation of the stack in our DFT code, 10 runs (389 atoms): 479 to 1,383 s each on 16 vCPUs (AMD EPYC, Intel Xeon)."]}